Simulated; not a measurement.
{"formula": "Ga2O3", "space_group": "R-3c", "property": "a dopant's or impurity's charge states, levels and formation energy", "of": {"defect": "interstitial Mo"}, "series": ["Guests between the atoms in Ga2O3 (R-3c)", "Mo between the atoms in different crystals"], "results": {"r²SCAN": {"method": {"name": "r²SCAN supercell at one k-point, searched from several starting structures in PBEsol, corrected for its size, and set against HSE06's band edges, with the energies of the states that are stable or nearly so from a larger supercell of 190 atoms", "program": "VASP 6.6.1 for the supercells and the alignment of the band edges, and our DFT code for the host's permittivities, gap in HSE06 and competing phases, with our own scripts for the search, the relaxations and the size correction", "known_error": "As it's run here, against 10 measured levels of interstitials (all in Si or Ge), this method was 0.08 eV off on average, or 7% of the gap (18% at worst), where guessing mid-gap is 27% off. Any that it didn't find in the gap (2) count as at its edge. That passed our mark. As it's run here, against 33 measured levels of 4d and 5d metals on a site (21 in Si or Ge), this method was 0.18 eV off on average, or 14% of the gap (35% at worst), and mostly too high, where guessing mid-gap is 26% off. Any that it didn't find in the gap (5) count as at its edge. That passed our mark. The tests of the method as it's run here weren't blind: the calculation, and our rules for which values count, were refined after results on those cases had been seen, though nothing was fitted to them. Formation energies were checked only for 8 interstitial 3d metals in Si, and were 0.43 eV (16%) from measured ones on average, and mostly too low.", "formation_energies": "They are VASP's, all lowered by 0.34 eV, which is our DFT code's difference from it on single points at a charge of +4, each with its own elements. That is because VASP's PAW files here are lighter. At a charge of +6 the shifted energy still lies about 0.12 eV above our DFT code's. The codes' difference can change with the guest's valence and bonds, so at another charge most of that shift may not apply."}, "values": {"host_band_gap_in_HSE06_eV": 4.64, "stable_charges": [6, 5, 4, 3, 2, 1], "further_charges_may_be_stable": true, "transition_levels": [{"charges": "+6/+5", "above_valence_band_eV": 1.43, "below_conduction_band_eV": 3.21}, {"charges": "+5/+4", "above_valence_band_eV": 1.92, "below_conduction_band_eV": 2.72}, {"charges": "+4/+3", "above_valence_band_eV": 2.72, "below_conduction_band_eV": 1.91}, {"charges": "+3/+2", "above_valence_band_eV": 3.47, "below_conduction_band_eV": 1.17}, {"charges": "+2/+1", "above_valence_band_eV": null, "below_conduction_band_eV": null}], "formation_energy_with_fermi_level_at_valence_band_top_eV": {"+6": -11.38, "+5": -9.95, "+4": -8.03, "+3": -5.31, "+2": -1.84, "+1": null}, "formation_energy_with_fermi_level_in_mid_gap_eV": 1.24, "growth_for_these_energies": {"favours_the_defect": "most", "chemical_potentials_from_elements_at_0_K_eV": {"Mo": -0.09}, "in_equilibrium_with": ["solid Mo₃Ga from the Materials Project", "solid MoO₂ from the Materials Project"]}, "unpaired_electrons": {"+6": 0, "+5": 1, "+4": 2, "+3": 3, "+2": 2}, "capture_of_a_carrier": {"charge_before": 5, "captures": "electron", "zero_phonon_line_eV": 2.72, "relaxation_energy_eV": 1.02, "mean_phonon_energy_meV": 81, "huang_rhys_factor": 12.6, "classical_barrier_to_nonradiative_capture_eV": 0.71, "emission_peak_if_radiative_eV": 1.7, "emission_width_at_300_K_eV": 0.71}}, "bader_charges": {"method": "Bader's partition of r²SCAN's density in our DFT code, on VASP's structures and spins, in units of e. They are usually much smaller than formal charges.", "by_the_cell's_charge": {"+6": {"guest": 2.91, "nearest_neighbours": [{"element": "O", "count": 5, "mean_charge": -1.15, "in_the_perfect_crystal": -1.34}]}, "+5": {"guest": 2.64, "nearest_neighbours": [{"element": "O", "count": 6, "mean_charge": -1.23, "in_the_perfect_crystal": -1.34}]}, "+4": {"guest": 2.33, "nearest_neighbours": [{"element": "O", "count": 6, "mean_charge": -1.28, "in_the_perfect_crystal": -1.34}]}, "+3": {"guest": 1.93, "nearest_neighbours": [{"element": "O", "count": 6, "mean_charge": -1.31, "in_the_perfect_crystal": -1.34}]}, "+2": {"guest": 1.5, "nearest_neighbours": [{"element": "Ga", "count": 2, "mean_charge": 1.81, "in_the_perfect_crystal": 2.01}, {"element": "O", "count": 6, "mean_charge": -1.31, "in_the_perfect_crystal": -1.34}]}}}, "second_code": {"method": "Our DFT code repeated the stable states in r²SCAN as single points on VASP's structures and spins, with its own PAW files and its own energies of the elements. It then searched each for a lower electronic state, with the spin free and the atoms held. The structures, the band edges, any change in a larger supercell and any hydrogen-like estimate are taken from the first calculation, so those aren't checked.", "levels_above_valence_band": {"(+6/+5)": {"VASP_eV": 1.43, "dft_eV": 1.5, "difference_as_percent_of_the_gap": 1.6}, "(+5/+4)": {"VASP_eV": 1.92, "dft_eV": 1.96, "difference_as_percent_of_the_gap": 0.9}, "(+4/+3)": {"VASP_eV": 2.72, "dft_eV": 2.74, "difference_as_percent_of_the_gap": 0.3}, "(+3/+2)": {"VASP_eV": 3.47, "dft_eV": 3.51, "difference_as_percent_of_the_gap": 0.9}}, "formation_energy_from_the_elements_in_mid_gap": {"dft_eV": 1.15, "difference_as_percent": -22.6}, "search_by_charge": {"+6": "It found no state more than 0.05 eV lower.", "+5": "It found no state more than 0.05 eV lower.", "+4": "It found no state more than 0.05 eV lower.", "+3": "It found no state more than 0.05 eV lower.", "+2": "It found no state more than 0.05 eV lower."}}, "g0w0": {"method": "Our DFT code ran G₀W₀ from r²SCAN, without spin–orbit coupling, on the host's own cell, with a k-mesh of 3×3×3, and on the defect's closed shells, with the supercell's 80 sites and one k-point. A closed shell's quasiparticle gives the level with the atoms held, and our own code corrects that for the cell's size, taking its charge as a point. VASP's energy of the relaxation that follows is added where an electron leaves, and subtracted where one arrives. A level that takes several electrons at once is the mean of its steps. These levels weren't converged in the cell's size or checked against measurements, and a d or f level can depend strongly on the functional from which G₀W₀ starts.", "host's_gap_eV": 5.32, "levels": {"(+6/+5)": {"r²SCAN's_level_as_percent_of_HSE06's_gap": 31, "G₀W₀'s_level_above_its_valence_band_eV": 1.46, "as_percent_of_its_gap": 27, "steps": [{"from_charge": 6, "to_charge": 5, "G₀W₀'s_level_with_the_atoms_held_eV": 2.24, "r²SCAN's_relaxation_energy_eV": 1.03, "change_in_a_larger_supercell_eV": 0.25}]}}}}, "HSE06": {"method": {"name": "HSE06 supercell at one k-point, with the atoms relaxed from where r²SCAN left them after a search in PBEsol, and corrected for its size, with r²SCAN's changes of energy in a larger supercell of 190 atoms", "program": "Our DFT code, after the semilocal runs in VASP 6.6.1, with our own scripts for the search, the relaxations and the size correction", "known_error": "As it's run here, against 9 measured levels of interstitials (all in Si or Ge), this method was 0.13 eV off on average, or 12% of the gap (28% at worst), where guessing mid-gap is 26% off. Any that it didn't find in the gap (2) count as at its edge. That missed our pass mark, since it lacked over a fifth of the levels. It gave no value for 1 more. As it's run here, against 33 measured levels of 4d and 5d metals on a site (21 in Si or Ge), this method was 0.12 eV off on average, or 10% of the gap (32% at worst), and mostly too high, where guessing mid-gap is 26% off. Any that it didn't find in the gap (6) count as at its edge. That passed our mark. The tests of the method as it's run here weren't blind: the calculation, and our rules for which values count, were refined after results on those cases had been seen, though nothing was fitted to them."}, "values": {"host_band_gap_eV": 4.64, "stable_charges": null, "transition_levels": [{"charges": "+6/+5", "above_valence_band_eV": 1.29, "below_conduction_band_eV": 3.35}, {"charges": "+5/+4", "above_valence_band_eV": 1.8, "below_conduction_band_eV": 2.83}, {"charges": "+4/+3", "above_valence_band_eV": 2.64, "below_conduction_band_eV": 2.0}, {"charges": "+3/+2", "above_valence_band_eV": 3.56, "below_conduction_band_eV": 1.08}, {"charges": "+2/+1", "above_valence_band_eV": null, "below_conduction_band_eV": null}, {"charges": "+1/0", "above_valence_band_eV": null, "below_conduction_band_eV": null}], "capture_of_a_carrier": {"charge_before": 3, "captures": "hole", "zero_phonon_line_eV": 2.64, "relaxation_energy_eV": 1.02, "mean_phonon_energy_meV": 73, "huang_rhys_factor": 14.0, "classical_barrier_to_nonradiative_capture_eV": 0.64, "emission_peak_if_radiative_eV": 1.62, "emission_width_at_300_K_eV": 0.68}}}, "DD-RSH-CAM": {"method": {"name": "DD-RSH-CAM supercell at one k-point, with the atoms relaxed from where r²SCAN left them after a search in PBEsol, and corrected for its size, with r²SCAN's changes of energy in a larger supercell of 190 atoms", "program": "Our DFT code, after the semilocal runs in VASP 6.6.1, with our own scripts for the search, the relaxations and the size correction", "known_error": "As it's run here, against 9 measured levels of interstitials (all in Si or Ge), this method was 0.23 eV off on average, or 20% of the gap (54% at worst), and mostly too high, where guessing mid-gap is 26% off. Any that it didn't find in the gap (2) count as at its edge. That missed our pass mark, since it lacked over a fifth of the levels. It gave no value for 1 more. As it's run here, against 31 measured levels of 4d and 5d metals on a site (21 in Si or Ge), this method was 0.17 eV off on average, or 13% of the gap (32% at worst), and mostly too high, where guessing mid-gap is 25% off. Any that it didn't find in the gap (6) count as at its edge. That passed our mark. It gave no value for 2 more. The tests of the method as it's run here weren't blind: the calculation, and our rules for which values count, were refined after results on those cases had been seen, though nothing was fitted to them."}, "values": {"host_band_gap_eV": 5.89, "stable_charges": null, "transition_levels": [{"charges": "+6/+5", "above_valence_band_eV": 1.9, "below_conduction_band_eV": 3.99}, {"charges": "+5/+4", "above_valence_band_eV": 2.43, "below_conduction_band_eV": 3.47}, {"charges": "+4/+3", "above_valence_band_eV": 3.31, "below_conduction_band_eV": 2.58}, {"charges": "+3/+2", "above_valence_band_eV": 4.71, "below_conduction_band_eV": 1.19}, {"charges": "+2/+1", "above_valence_band_eV": null, "below_conduction_band_eV": null}, {"charges": "+1/0", "above_valence_band_eV": null, "below_conduction_band_eV": null}], "capture_of_a_carrier": {"charge_before": 3, "captures": "hole", "zero_phonon_line_eV": 3.31, "relaxation_energy_eV": 1.16, "mean_phonon_energy_meV": 75, "huang_rhys_factor": 15.4, "classical_barrier_to_nonradiative_capture_eV": 1.0, "emission_peak_if_radiative_eV": 2.15, "emission_width_at_300_K_eV": 0.73}}}}, "formation_energy_from_the_elements_in_mid_gap": {"about": "The guest comes from its element at 0 K, and any atom that it replaces returns to its own, so no compound limits their chemical potentials. The Fermi level is in the middle of HSE06's gap, and each method has its own lowest charge there. The elements have r²SCAN's structures and magnetic orders in each method, but for weak moments and moves worth under 0.05 eV, and any change that r²SCAN found in a larger supercell is added in each. Unless it's noted otherwise, the r²SCAN and rev-vdW-DF2 values are VASP's, shifted by our DFT code's difference from it on single points in r²SCAN. The HSE06 value comes from the same code and supercells as its levels, with no dispersion forces. The rev-vdW-DF2 value comes from single points in VASP on r²SCAN's structures and spins, at each charge within 0.5 eV of the lowest in r²SCAN. HSE06's and rev-vdW-DF2's formation energies haven't been checked against measurements. The shift of VASP's values is 0.34 eV downwards.", "r²SCAN": {"program": "VASP, shifted towards our DFT code", "charge": 4, "energy_eV": 1.15}, "HSE06": {"no_value": "It isn't settled in this method."}, "rev-vdW-DF2": {"program": "VASP, shifted towards our DFT code", "charge": 4, "energy_eV": 1.63}, "agreement": {"on_the_sign": "they agree", "spread_eV": 0.48, "spread_as_percent_of_the_mean_size": 35}}, "explaining_quantities": {"about": "These are for the first supercell, and the charges that came out stable, except those whose energy is only an estimate. Each functional relaxes from the last one's structure, and stops once it's predicted to gain under 8 meV more (16 in r²SCAN, after its first step), so distances may be a few hundredths of an Å off its own minimum, or still the last one's. One k-point can split bonds that should be equal, by as much as 6% for a soft centre in a narrow gap, and so a splitting of that size doesn't show a real distortion. A guest's move off its site may be false too. Orbitals are Kohn–Sham ones at the supercell's one k-point, which misses the band edges, and count from that functional's own valence-band top with no correction for the cell's charge, so they aren't transition levels. The nearest atoms needn't all be bonded.", "host_band_edges_on_r²SCAN's_structure_with_the_mean_potentials_aligned": {"r²SCAN": {"valence_band_top_eV": 0.0, "conduction_band_bottom_eV": 3.54}, "HSE06": {"valence_band_top_eV": -0.8, "conduction_band_bottom_eV": 3.83}}, "host_static_permittivity_in_r²SCAN_principal_values": [12.3, 12.3, 18.1], "r²SCAN": {"moments_and_shares": "within VASP's atomic spheres", "by_charge": {"+6": {"nearest_atoms_Å": {"O": [1.76, 1.81, 1.89, 1.94, 2.01]}, "largest_move_of_a_host_atom_Å": 2.95, "the_cell's_moment_μB": 0, "highest_filled_orbital": {"eV": -0.27, "percent_on_the_guest": 0}, "lowest_empty_orbital": {"eV": 2.15, "percent_on_the_guest": 70}}, "+5": {"nearest_atoms_Å": {"O": [1.81, 1.88, 2.0, 2.01, 2.03, 2.17]}, "largest_move_of_a_host_atom_Å": 2.93, "the_cell's_moment_μB": 1, "moment_on_the_guest_μB": 0.85, "highest_filled_orbital": {"eV": 1.5, "percent_on_the_guest": 70}, "lowest_empty_orbital": {"eV": 2.44, "percent_on_the_guest": 72}}, "+4": {"nearest_atoms_Å": {"O": [1.9, 1.96, 2.04, 2.07, 2.07, 2.18]}, "largest_move_of_a_host_atom_Å": 2.94, "the_cell's_moment_μB": 2, "moment_on_the_guest_μB": 1.69, "highest_filled_orbital": {"eV": 2.01, "percent_on_the_guest": 74}, "lowest_empty_orbital": {"eV": 2.95, "percent_on_the_guest": 76}}, "+3": {"nearest_atoms_Å": {"O": [2.04, 2.06, 2.09, 2.09, 2.11, 2.17]}, "largest_move_of_a_host_atom_Å": 2.95, "the_cell's_moment_μB": 3, "moment_on_the_guest_μB": 2.53, "highest_filled_orbital": {"eV": 2.72, "percent_on_the_guest": 80}, "lowest_empty_orbital": {"eV": 4.57, "percent_on_the_guest": 2}}, "+2": {"nearest_atoms_Å": {"O": [2.11, 2.11, 2.11, 2.12, 2.12, 2.12], "Ga": [2.34, 2.39]}, "largest_move_of_a_host_atom_Å": 0.44, "the_cell's_moment_μB": 2, "moment_on_the_guest_μB": 1.75, "highest_filled_orbital": {"eV": 2.36, "percent_on_the_guest": 80}, "lowest_empty_orbital": {"eV": 4.63, "percent_on_the_guest": 3}}}}, "HSE06": {"moments_and_shares": "Hirshfeld's and Voronoi's, in our DFT code", "by_charge": {"+6": {"is_settled": false, "nearest_atoms_Å": {"O": [1.75, 1.79, 1.88, 1.93, 2.0]}, "largest_move_of_a_host_atom_Å": 2.95, "the_cell's_moment_μB": 0, "highest_filled_orbital": {"eV": -0.27, "percent_on_the_guest": 0}, "lowest_empty_orbital": {"eV": 3.48, "percent_on_the_guest": 57}}, "+5": {"is_settled": false, "nearest_atoms_Å": {"O": [1.79, 1.87, 1.99, 2.0, 2.02, 2.15]}, "largest_move_of_a_host_atom_Å": 2.93, "the_cell's_moment_μB": 1, "moment_on_the_guest_μB": 0.79, "highest_filled_orbital": {"eV": 1.43, "percent_on_the_guest": 57}, "lowest_empty_orbital": {"eV": 3.82, "percent_on_the_guest": 59}}, "+4": {"is_settled": false, "nearest_atoms_Å": {"O": [1.89, 1.95, 2.03, 2.06, 2.07, 2.16]}, "largest_move_of_a_host_atom_Å": 2.94, "the_cell's_moment_μB": 2, "moment_on_the_guest_μB": 1.59, "highest_filled_orbital": {"eV": 2.0, "percent_on_the_guest": 61}, "lowest_empty_orbital": {"eV": 4.37, "percent_on_the_guest": 63}}, "+3": {"is_settled": false, "nearest_atoms_Å": {"O": [2.04, 2.06, 2.07, 2.09, 2.1, 2.15]}, "largest_move_of_a_host_atom_Å": 2.95, "the_cell's_moment_μB": 3, "moment_on_the_guest_μB": 2.39, "highest_filled_orbital": {"eV": 2.77, "percent_on_the_guest": 67}, "lowest_empty_orbital": {"eV": 5.71, "percent_on_the_guest": 1}}, "+2": {"is_settled": false, "nearest_atoms_Å": {"O": [2.09, 2.09, 2.1, 2.11, 2.11, 2.11], "Ga": [2.33, 2.4]}, "largest_move_of_a_host_atom_Å": 0.44, "the_cell's_moment_μB": 2, "moment_on_the_guest_μB": 1.59, "highest_filled_orbital": {"eV": 2.73, "percent_on_the_guest": 41}, "lowest_empty_orbital": {"eV": 5.78, "percent_on_the_guest": 2}}}}, "DD-RSH-CAM": {"moments_and_shares": "Hirshfeld's and Voronoi's, in our DFT code", "by_charge": {"+6": {"is_settled": false, "nearest_atoms_Å": {"O": [1.74, 1.78, 1.87, 1.92, 2.0]}, "largest_move_of_a_host_atom_Å": 2.95, "the_cell's_moment_μB": 0, "highest_filled_orbital": {"eV": -0.29, "percent_on_the_guest": 0}, "lowest_empty_orbital": {"eV": 4.86, "percent_on_the_guest": 58}}, "+5": {"is_settled": false, "nearest_atoms_Å": {"O": [1.78, 1.87, 1.98, 2.0, 2.01, 2.14]}, "largest_move_of_a_host_atom_Å": 2.93, "the_cell's_moment_μB": 1, "moment_on_the_guest_μB": 0.82, "highest_filled_orbital": {"eV": 1.28, "percent_on_the_guest": 55}, "lowest_empty_orbital": {"eV": 5.21, "percent_on_the_guest": 60}}, "+4": {"is_settled": false, "nearest_atoms_Å": {"O": [1.89, 1.95, 2.03, 2.05, 2.07, 2.15]}, "largest_move_of_a_host_atom_Å": 2.94, "the_cell's_moment_μB": 2, "moment_on_the_guest_μB": 1.62, "highest_filled_orbital": {"eV": 1.84, "percent_on_the_guest": 60}, "lowest_empty_orbital": {"eV": 5.76, "percent_on_the_guest": 64}}, "+3": {"is_settled": false, "nearest_atoms_Å": {"O": [2.05, 2.06, 2.08, 2.09, 2.1, 2.15]}, "largest_move_of_a_host_atom_Å": 2.95, "the_cell's_moment_μB": 3, "moment_on_the_guest_μB": 2.44, "highest_filled_orbital": {"eV": 2.62, "percent_on_the_guest": 67}, "lowest_empty_orbital": {"eV": 7.03, "percent_on_the_guest": 1}}, "+2": {"is_settled": false, "nearest_atoms_Å": {"O": [2.1, 2.1, 2.1, 2.11, 2.11, 2.11], "Ga": [2.35, 2.41]}, "largest_move_of_a_host_atom_Å": 0.46, "the_cell's_moment_μB": 2, "moment_on_the_guest_μB": 1.63, "highest_filled_orbital": {"eV": 3.05, "percent_on_the_guest": 42}, "lowest_empty_orbital": {"eV": 7.08, "percent_on_the_guest": 2}}}}}, "structure": {"host": {"relaxed_in": "r²SCAN", "relaxed_by": "our DFT code", "cell": {"a": 4.986, "c": 13.444}, "sites": [["Ga", "12c", 0, 0, 0.1446], ["O", "18e", 0.3036, 0, 0.25]], "starting_structure": "a measured one from the Crystallography Open Database"}, "defect_in_r²SCAN": {"supercell_vectors_Å": [[-4.986, -8.635, 0.0], [-9.971, 0.0, 0.0], [-4.986, -2.878, -8.962]], "the_16_nearest_atoms_from_the_guest_by_charge_Å": {"+6": [["O", -0.8, 1.3, 0.87], ["O", 1.62, -0.19, 0.78], ["O", -0.75, -1.54, 0.81], ["O", 0.73, 1.17, -1.37], ["O", -1.46, -0.18, -1.37], ["O", 0.81, -1.55, -1.37], ["Ga", 0.05, 2.93, -0.62], ["Ga", 0.01, -0.13, -3.0], ["Ga", 0.05, -3.05, -0.28], ["Ga", -2.62, -1.56, -0.6], ["Ga", 2.64, -1.6, -0.67], ["O", 1.45, 2.74, 0.83], ["O", -3.22, -0.28, 0.85], ["Ga", 2.51, 1.41, 1.72], ["Ga", -2.59, 1.31, 1.74], ["O", 1.63, -2.93, 0.85]], "+5": [["O", 1.61, -0.19, 0.82], ["O", -0.86, 1.46, 0.8], ["O", 0.69, 1.28, -1.38], ["O", -0.86, -1.58, 0.9], ["O", -1.49, -0.14, -1.36], ["O", 0.75, -1.53, -1.35], ["Ga", -0.03, -0.08, -2.95], ["Ga", -0.03, 2.91, -0.58], ["Ga", -0.03, -3.0, -0.24], ["Ga", 2.59, -1.57, -0.64], ["Ga", -2.65, -1.52, -0.58], ["O", 1.43, 2.77, 0.87], ["Ga", 2.48, 1.44, 1.75], ["Ga", -2.57, 1.35, 1.71], ["O", -3.26, -0.24, 0.85], ["O", 1.59, -2.9, 0.87]], "+4": [["O", -0.82, 1.51, 0.81], ["O", 1.75, -0.24, 0.84], ["O", -1.49, -0.13, -1.4], ["O", 0.75, 1.29, -1.44], ["O", -0.85, -1.65, 0.91], ["O", 0.77, -1.52, -1.36], ["Ga", 0.01, -0.04, -2.92], ["Ga", 0.01, 2.89, -0.6], ["Ga", 0.0, -3.0, -0.25], ["Ga", -2.6, -1.52, -0.59], ["Ga", 2.61, -1.51, -0.61], ["O", 1.48, 2.76, 0.84], ["Ga", 2.51, 1.39, 1.68], ["O", -3.21, -0.23, 0.83], ["Ga", -2.52, 1.37, 1.69], ["O", 1.62, -2.92, 0.85]], "+3": [["O", 1.03, -1.52, 0.89], ["O", 0.73, 1.7, 0.91], ["O", -1.86, 0.06, 0.95], ["O", 1.53, -0.03, -1.42], ["O", -0.84, -1.33, -1.42], ["O", -0.93, 1.44, -1.34], ["Ga", 0.0, -0.03, -2.85], ["Ga", 2.5, -1.46, -0.53], ["Ga", -2.57, 1.47, -0.21], ["Ga", 0.05, 2.97, -0.54], ["Ga", -2.56, -1.52, -0.58], ["O", 3.18, -0.11, 0.88], ["O", -1.77, -2.69, 0.86], ["Ga", -0.02, -2.88, 1.69], ["Ga", 2.47, 1.46, 1.71], ["O", -1.69, 2.83, 0.9]], "+2": [["O", 0.84, -1.63, 1.04], ["O", 1.0, 1.54, 1.03], ["O", -1.84, 0.1, 1.04], ["O", -0.97, -1.51, -1.12], ["O", -0.83, 1.6, -1.12], ["O", 1.8, -0.09, -1.13], ["Ga", 0.0, -0.01, 2.34], ["Ga", 0.0, 0.0, -2.39], ["Ga", -2.57, -1.52, 0.26], ["Ga", 2.6, -1.47, 0.26], ["Ga", -0.03, 2.99, 0.27], ["Ga", 0.04, -2.98, -0.35], ["Ga", 2.57, 1.52, -0.35], ["Ga", -2.6, 1.46, -0.35], ["O", -1.5, -2.88, 1.09], ["O", 3.24, 0.14, 1.09]]}}}, "notes": {"on all the methods": ["Charges from +6 to 0 were calculated, in a supercell of 80 atoms whose images lie 10.0 Å apart. There, at one mean-value k-point, away from Γ, VASP relaxed 108 defect structures with PBEsol, and then, with r²SCAN, the best at each charge that the defect held. A relaxation stops, often at its first step in the second functional, once it is predicted to gain under 4 meV more in the first or 8 meV in the second (16 after its first step), and that gain is counted. One that runs out of steps may have up to 50 meV left. The size correction (after Kumagai and Oba) uses a static permittivity of 12.3 to 18.1 by axis. Of the structures in PBEsol, 60 began from random places, at charges of +6, +5, +4, +3 and +2. Where PBEsol left other forms near the best there, the lowest few were relaxed in r²SCAN too. Last, six in PBEsol began from the best structure of a nearby charge. That stage, with its finds carried to nearby charges, lowered the first supercell's own state by 0.27 eV at +5, 0.52 eV at +4 and 0.27 eV at +3. Since the first supercell's size can decide between close structures, one more of them, at a charge of +6, was relaxed in r²SCAN in a larger one too. For the charge +6 such a structure lies 0.33 eV (7% of HSE06's gap) below the earlier choice there, and 0.08 eV above it in the first supercell. It takes that one's place in both cells. A structure that was replaced didn't go on to the hybrids, in which it could be the lower.", "Only its likeliest places and some random ones were calculated, so a lower one may have been missed.", "A guest that takes a host atom's site, and leaves that atom between the others, can count as this defect too, but the search often misses such forms. The values aren't compared with those of the two as separate defects, which may cost less.", "At a charge of +6, +5, +4 and +3 it has in effect taken one Ga's site in the first supercell, so the atom without a site is the host's.", "Only the nearest neighbours are listed, so longer bonds may be left out.", "Every value leaves out spin–orbit coupling, which in r²SCAN hardly changes the host's gap.", "The host was relaxed with its symmetry kept. On a coarser k-mesh that both codes took, VASP's gap with the supercell's PAW files differs from our DFT code's in HSE06 by −0.019 eV (−0.4%), and in DD-RSH-CAM by −0.041 eV (−0.7%). The conduction-band bottom is set by our DFT code's gap, so depths below it from VASP's cells would change by as much against VASP's own.", "DD-RSH-CAM's share of exact exchange comes from the electronic permittivity in r²SCAN, and wasn't made self-consistent. Fitted to the screening in the random-phase approximation on r²SCAN's bands, its inverse range is 1.53 Å⁻¹.", "The search can still miss a lower structure. In 91 settled defects of a random sample, twelve further random starting structures at each charge that they held lowered the least energy at some Fermi level by over 0.1 eV in 11, in r²SCAN's first supercell. The median of those falls was 0.4 eV (17% of the gap), and the largest 1.9 eV. Counting unstable charges too, 27 of 424 states fell by over 0.1 eV. This record's values include no such further random structures.", "At a charge of +5 and +3, the stage with random starts replaced the search's earlier state, for a gain of under 0.5 eV. That earlier state didn't go on to any larger supercell or hybrid, where it could be the lower. ", "To scale any error here, 0.1 eV is 2.2% of this crystal's gap in HSE06. The tests and other runs of ours that the methods' notes cite mostly used earlier builds of the programs."], "on r²SCAN": ["Aligned by the mean electrostatic potential, HSE06's valence-band top lies 0.80 eV below r²SCAN's, and its conduction-band bottom 0.29 eV above r²SCAN's, whose gap is 3.54 eV with the supercell's settings. Unless it is said below, a deep level stays put while those edges move, so its depth changes by that edge's shift.", "With r²SCAN, VASP also relaxed the states that are stable or nearly so in a larger supercell, of 190 atoms whose images lie 13.3 Å apart, and corrected them likewise. That changed their energies by −0.48 eV at +6, −0.23 eV at +5, −0.14 eV at +4, −0.03 eV at +3 and −0.12 eV at +2. The results include those changes, while the structures and the relaxation that follows a capture are the first cell's. Any other charge takes the change of the nearest one that was repeated, or of that one's earlier structure where the larger cell chose another. Counting from the valence-band top, and with the structures that the larger cell chose, the first cell alone gave (+6/+5) at 1.18 eV; (+5/+4) at 1.83 eV; (+4/+3) at 2.61 eV; (+3/+2) at 3.56 eV; (+2/+1) not settled; (+1/0) not settled. A still larger cell might move (+6/+5), (+4/+3) and the formation energy by up to as much again, either way.", "The level (+2/+1) isn't given: a further electron may well be held like the one before it, but this method can't show how deeply. It isn't known whether the defect can turn negative.", "At a charge of +4, with two unpaired electrons and 90% of the atoms' spin on one Mo, it has 6 O at 1.90 to 2.18 Å, and one Ga atom has moved 2.9 Å away from it. At a charge of +3, with three unpaired electrons and 91% of the atoms' spin on one Mo, it has 6 O at 2.04 to 2.17 Å, and one Ga atom has moved 2.9 Å away from it. At a charge of +5, with one unpaired electron and 83% of the atoms' spin on one Mo, it has 6 O at 1.81 to 2.17 Å, and one Ga atom has moved 2.9 Å away from it. At a charge of +2, with two unpaired electrons and 89% of the atoms' spin on one Mo, it has 6 O at 2.11 Å and 2 Ga at 2.34 to 2.39 Å. At a charge of +6, it has 5 O at 1.76 to 2.01 Å, and one Ga atom has moved 2.9 Å away from it.", "From its element at 0 K, whatever else that would form, it costs 0.09 eV less.", "At a charge of +5 the defect can capture an electron from the conduction-band bottom, which frees 2.72 eV. The atoms then move, by 1.7 amu^½ Å in mass-weighted distance, and give 1.02 eV to phonons, so the emission peaks at 1.70 eV. Of that relaxation, 0.37 eV is the correction for the cell's size, mostly for the ions' polarisation beyond it. The motion and its forces are only those within the cell. By the forces that set off that motion, the phonons' mean energy is 81 meV, and so the Huang–Rhys factor is 13. That makes the band 0.68 eV wide at half its height in the cold, and 0.71 eV at 300 K. The two states' parabolas cross 0.71 eV up, which is the classical barrier to capture without light. Any error in HSE06's gap passes into these energies. Stiff modes rule the phonons' mean energy, so the Huang–Rhys factor is a lower bound. This isn't the light of a transition within Mo's own d or f shells, which wasn't calculated. In our tests of an earlier version of this method in GaN, emission peaks were 0.15 to 0.9 eV too low, or 4 to 26% of its gap.", "Where Mo has a partly filled d or f shell, its levels are less sure, since r²SCAN misplaces such a shell. At a charge of 0 a state with two unpaired electrons lay lowest in PBEsol, but had some of its charge in a band. So the one that was kept, with no unpaired electrons, may be an excited state, and that charge more stable than it seems. At a charge of +6 the correction for the cell's size is 7.0 eV. It takes the charge as a point, and hasn't been tested here at so high a charge, so what rests on that state is less sure than usual.", "These further numbers aren't settled. A state at a charge of +1 isn't counted, since some of the charge is in a band. If it is counted, then by r²SCAN's own states, at +6, +5, +4, +3, +2, +1 and 0, (+1/0) lies 0.58 eV inside the conduction band, and (+2/+1) lies 0.78 eV inside the conduction band. A carrier in a wide orbital is counted from its band edge there, and moves with it from r²SCAN to HSE06. The energy of so spread an electron depends on the cell. At its one k-point, the perfect crystal's lowest empty level lies 1.15 eV above the conduction-band bottom.", "Whether a charge more negative than +1 is stable isn't known, since that turns on an energy that this method can't give.", "These numbers aren't settled, and are only for information. With the Fermi level at the valence-band top, the formation energy came out at 2.73 eV or less at a charge of +1 and 7.35 eV or less at 0. A bound isn't a run's energy, but that of the next charge with a weakly bound carrier added.", "O₂ is taken as no richer than at 1000 K and 1 bar, and all else is at 0 K. With the Fermi level less than 2.01 eV above the valence-band top its energy is below zero, so it would form until it had pushed the Fermi level back.", "The size correction reaches 7.0 eV in the first supercell, so the energy at a charge of +6, +5, +4 and +3 is less sure. HSE06 often makes so wide a gap too narrow, by a few tenths of an eV or, in the widest, by over 2 eV, so levels may lie further from one edge or both than is given, and one just inside the true gap may be missed. The edges' error also passes into the formation energies of charged states, and of those with a shallow or localised carrier.", "The chemical potentials rest on energies at 0 K in r²SCAN, by our DFT code, of the elements, the host and any competing phases, each relaxed within its symmetry and searched for lower magnetic states in small cells. Those phases were picked from lists of known and predicted crystals by earlier calculations and learned potentials' estimates, so one may have been missed. Unmeasured cells that seem to be only the host with a little of the guest weren't counted."], "on HSE06": ["Our DFT code then relaxed the perfect cell and eight of the defect's structures in HSE06, on the same lattice. The perfect cell's atoms hardly moved. The valence-band top and the gap of 4.64 eV are HSE06's by our DFT code for the crystal's own cell, whose atoms were relaxed likewise, but on a k-mesh and with its symmetry kept. That hardly changed the gap.", "At each structure's end our DFT code searched for a lower electronic state, with the net spin free. The atoms were held in that search, so it can miss a state that is lower only once they have moved. At a charge of 0 the state that counts is that search's, with opposed moments and no net spin, and lies 0.18 eV below the state with no net spin from which the search began, which is part of its gain on relaxing.", "With r²SCAN, VASP also relaxed the states that are stable or nearly so in a larger supercell, of 190 atoms whose images lie 13.3 Å apart, and corrected them likewise. That changed their energies by −0.48 eV at +6, −0.23 eV at +5, −0.14 eV at +4, −0.03 eV at +3 and −0.12 eV at +2. HSE06 wasn't run in that cell, and its energies at those charges are given the same changes. A still larger cell might move a level by up to as much again, either way. Any other charge takes the change of the nearest one that was repeated, or of that one's earlier structure where the larger cell chose another.", "As the Fermi level rises through the gap, the defect's charge seems to go from +6 to +5, then +4, then +3, then +2, then +1, then 0. (+6/+5) lies 1.29 eV above the valence-band top and 3.35 eV below the conduction-band bottom. (+5/+4) lies 1.80 eV above the valence-band top and 2.83 eV below the conduction-band bottom. (+4/+3) lies 2.64 eV above the valence-band top and 2.00 eV below the conduction-band bottom. (+3/+2) lies 3.56 eV above the valence-band top and 1.08 eV below the conduction-band bottom. (+2/+1) isn't settled: at a charge of +1, a further electron may well be held like the one before it, but this method can't show by how much. (+1/0) isn't settled: at a charge of +1, a further electron may well be held like the one before it, but this method can't show by how much. It isn't known whether the defect can turn negative.", "Counting from the valence-band top, the study from r²SCAN's energies, in the same gap, has (+6/+5) at 1.43 eV; (+5/+4) at 1.92 eV; (+4/+3) at 2.72 eV; (+3/+2) at 3.47 eV; (+2/+1) not settled; (+1/0) not settled. Not all of that study's levels are settled.", "At a charge of +4, with two unpaired electrons and 79% of the atoms' spin on one Mo, it has 6 O at 1.89 to 2.16 Å, and one Ga atom has moved 2.9 Å away from it. At a charge of +5, with one unpaired electron and 76% of the atoms' spin on one Mo, it has 6 O at 1.79 to 2.15 Å, and one Ga atom has moved 2.9 Å away from it. At a charge of +3, with three unpaired electrons and 80% of the atoms' spin on one Mo, it has 6 O at 2.04 to 2.15 Å, and one Ga atom has moved 2.9 Å away from it. At a charge of +6, it has 5 O at 1.75 to 2.00 Å, and one Ga atom has moved 2.9 Å away from it. At a charge of +2, with two unpaired electrons and 79% of the atoms' spin on one Mo, it has 6 O at 2.10 Å and 2 Ga at 2.33 to 2.40 Å.", "In HSE06 some of the charge is in a band at a charge of +1, so that state is left out.", "The defect's own relaxation in HSE06 gained 0.05 eV at +6, 0.04 eV at +5, 0.03 eV at +4, 0.02 eV at +3, 0.04 eV at +2 and 0.23 eV at 0.", "At a charge of +3 the defect can capture a hole from the valence-band top, which frees 2.64 eV. The atoms then move, by 1.6 amu^½ Å in mass-weighted distance, and give 1.02 eV to phonons, so the emission peaks at 1.62 eV. Of that relaxation, 0.38 eV is the correction for the cell's size, mostly for the ions' polarisation beyond it. The motion and its forces are only those within the cell. By the forces that set off that motion, the phonons' mean energy is 73 meV, and so the Huang–Rhys factor is 14. That makes the band 0.64 eV wide at half its height in the cold, and 0.68 eV at 300 K. The two states' parabolas cross 0.64 eV up, which is the classical barrier to capture without light. Any error in HSE06's gap passes into these energies. Stiff modes rule the phonons' mean energy, so the Huang–Rhys factor is a lower bound. This isn't the light of a transition within Mo's own d or f shells, which wasn't calculated. This hybrid's light, as it's calculated here, wasn't checked against measurement.", "Where Mo has a partly filled d or f shell, its levels are less sure, since its starting structures and spins come from semilocal functionals, and a hybrid too can misplace such a shell. At a charge of +6 the correction for the cell's size is 4.9 eV. It takes the charge as a point, and hasn't been tested here at so high a charge, so what rests on that state is less sure than usual.", "These further numbers aren't settled. A state at a charge of +1 isn't counted, since some of the charge is in a band. Another state at a charge of 0 isn't counted, since a carrier is held only weakly or loosely, and a distortion that wasn't calculated might trap it. If they are counted, then by HSE06's own states, at +6, +5, +4, +3, +2, +1 and 0, (+1/0) lies 0.55 eV inside the conduction band, (+2/+1) lies 0.70 eV inside the conduction band and the uncounted state at a charge of 0 misses being stable by 1.30 eV. The energy of so spread an electron depends on the cell. At its one k-point, the perfect crystal's lowest empty level lies 1.18 eV above the conduction-band bottom, and the electron gains up to 0.17 eV by exchange with itself.", "HSE06 often makes so wide a gap too narrow, by a few tenths of an eV or, in the widest, by over 2 eV, so levels may lie further from one edge or both than is given, and one just inside the true gap may be missed."], "on DD-RSH-CAM": ["Our DFT code then relaxed the perfect cell and eight of the defect's structures in DD-RSH-CAM, on the same lattice. The perfect cell's atoms moved by up to 0.01 Å, which gained 0.00 eV, and the defect's structures were given the same moves beforehand. The valence-band top and the gap of 5.89 eV are DD-RSH-CAM's by our DFT code for the crystal's own cell, whose atoms were relaxed likewise, but on a k-mesh and with its symmetry kept. That hardly changed the gap. DD-RSH-CAM's share of exact exchange falls from 100% at short range to 25% at long range, which is the inverse of the crystal's electronic permittivity, and is half way between at 0.3 Å.", "At each structure's end our DFT code searched for a lower electronic state, with the net spin free. The atoms were held in that search, so it can miss a state that is lower only once they have moved. At a charge of 0 the state that counts is that search's, with opposed moments and no net spin, and lies 0.30 eV below the state with no net spin from which the search began, which is part of its gain on relaxing.", "With r²SCAN, VASP also relaxed the states that are stable or nearly so in a larger supercell, of 190 atoms whose images lie 13.3 Å apart, and corrected them likewise. That changed their energies by −0.48 eV at +6, −0.23 eV at +5, −0.14 eV at +4, −0.03 eV at +3 and −0.12 eV at +2. DD-RSH-CAM wasn't run in that cell, and its energies at those charges are given the same changes. A still larger cell might move a level by up to as much again, either way. Any other charge takes the change of the nearest one that was repeated, or of that one's earlier structure where the larger cell chose another.", "As the Fermi level rises through the gap, the defect's charge seems to go from +6 to +5, then +4, then +3, then +2, then +1, then 0. (+6/+5) lies 1.90 eV above the valence-band top and 3.99 eV below the conduction-band bottom. (+5/+4) lies 2.43 eV above the valence-band top and 3.47 eV below the conduction-band bottom. (+4/+3) lies 3.31 eV above the valence-band top and 2.58 eV below the conduction-band bottom. (+3/+2) lies 4.71 eV above the valence-band top and 1.19 eV below the conduction-band bottom. (+2/+1) isn't settled: at a charge of +1, a further electron may well be held like the one before it, but this method can't show by how much. (+1/0) isn't settled: at a charge of +1, a further electron may well be held like the one before it, but this method can't show by how much. It isn't known whether the defect can turn negative.", "Counting from the valence-band top, the study from r²SCAN's energies, in HSE06's gap of 4.6 eV, has (+6/+5) at 1.43 eV; (+5/+4) at 1.92 eV; (+4/+3) at 2.72 eV; (+3/+2) at 3.47 eV; (+2/+1) not settled; (+1/0) not settled. That puts (+6/+5) 3.21 eV, (+5/+4) 2.72 eV, (+4/+3) 1.91 eV and (+3/+2) 1.17 eV below HSE06's conduction-band bottom. Not all of that study's levels are settled.", "At a charge of +4, with two unpaired electrons and 81% of the atoms' spin on one Mo, it has 6 O at 1.89 to 2.15 Å, and one Ga atom has moved 2.9 Å away from it. At a charge of +5, with one unpaired electron and 76% of the atoms' spin on one Mo, it has 6 O at 1.78 to 2.14 Å, and one Ga atom has moved 2.9 Å away from it. At a charge of +3, with three unpaired electrons and 81% of the atoms' spin on one Mo, it has 6 O at 2.05 to 2.15 Å, and one Ga atom has moved 2.9 Å away from it. At a charge of +6, it has 5 O at 1.74 to 2.00 Å, and one Ga atom has moved 2.9 Å away from it. At a charge of +2, with two unpaired electrons and 81% of the atoms' spin on one Mo, it has 6 O at 2.10 Å and 2 Ga at 2.35 to 2.41 Å.", "The defect's own relaxation in DD-RSH-CAM gained 0.12 eV at +6, 0.08 eV at +5, 0.06 eV at +4, 0.05 eV at +3, 0.07 eV at +2, 0.38 eV at +1 and 0.39 eV at 0.", "At a charge of +3 the defect can capture a hole from the valence-band top, which frees 3.31 eV. The atoms then move, by 1.6 amu^½ Å in mass-weighted distance, and give 1.16 eV to phonons, so the emission peaks at 2.15 eV. Of that relaxation, 0.43 eV is the correction for the cell's size, mostly for the ions' polarisation beyond it. The motion and its forces are only those within the cell. By the forces that set off that motion, the phonons' mean energy is 75 meV, and so the Huang–Rhys factor is 15. That makes the band 0.69 eV wide at half its height in the cold, and 0.73 eV at 300 K. The two states' parabolas cross 1.0 eV up, which is the classical barrier to capture without light. Any error in DD-RSH-CAM's gap passes into these energies. Stiff modes rule the phonons' mean energy, so the Huang–Rhys factor is a lower bound. This isn't the light of a transition within Mo's own d or f shells, which wasn't calculated. This hybrid's light, as it's calculated here, wasn't checked against measurement.", "Where Mo has a partly filled d or f shell, its levels are less sure, since its starting structures and spins come from semilocal functionals, and a hybrid too can misplace such a shell. At a charge of +6 the correction for the cell's size is 4.9 eV. It takes the charge as a point, and hasn't been tested here at so high a charge, so what rests on that state is less sure than usual.", "These further numbers aren't settled. Another state at a charge of 0 isn't counted, since a carrier is held only weakly or loosely, and a distortion that wasn't calculated might trap it. If it is counted, then by DD-RSH-CAM's own states, at +6, +5, +4, +3, +2, +1 and 0, (+2/+1) lies 0.16 eV inside the conduction band, (+1/0) lies 0.54 eV inside the conduction band and the uncounted state at a charge of 0 misses being stable by 0.79 eV. The energy of so spread an electron depends on the cell. At its one k-point, the perfect crystal's lowest empty level lies 1.25 eV above the conduction-band bottom, and the electron gains up to 0.48 eV by exchange with itself.", "In our tests on oxides of Zn, Cd or main-group metals, DD-RSH-CAM's gap was usually wider than the measured one, in nine of them by 0.7 eV on average. So this gap may be too wide, and levels may lie nearer one edge or both than is given."]}, "run_times": ["HSE06 single point, with a search for lower states, in our DFT code, 2 runs (80 to 81 atoms): 212 to 890 s each on 8 vCPUs (AMD EPYC).", "HSE06 relaxation, with a search for lower states, in our DFT code, 10 runs (80 to 81 atoms): 111 to 3,317 s each on 8 vCPUs (AMD EPYC, Intel Xeon).", "HSE06 band edges of the host in our DFT code (10 atoms): 11 s on 16 vCPUs (AMD EPYC).", "HSE06 relaxation of the host's own cell in our DFT code (10 atoms): 19 s on 8 vCPUs (AMD EPYC).", "DD-RSH-CAM single point, with a search for lower states, in our DFT code, 2 runs (80 to 81 atoms): 341 to 1,456 s each on 8 vCPUs (AMD EPYC).", "DD-RSH-CAM relaxation, with a search for lower states, in our DFT code, 10 runs (80 to 81 atoms): 235 to 8,741 s each on 8 vCPUs (AMD EPYC, Intel Xeon).", "DD-RSH-CAM band edges of the host in our DFT code (10 atoms): 16 s on 16 vCPUs (AMD EPYC).", "DD-RSH-CAM relaxation of the host's own cell in our DFT code (10 atoms): 51 s on 8 vCPUs (AMD EPYC).", "DD-RSH-CAM band edges of the host in our DFT code (10 atoms): 34 s on 8 vCPUs (AMD EPYC).", "HSE06 single point of a reference in our DFT code (1 atoms): 21 s on 8 vCPUs (AMD EPYC).", "r²SCAN single point, with a search for lower states, in our DFT code, 6 runs (80 to 81 atoms): 33 to 154 s each on 8 vCPUs (AMD EPYC, Intel Xeon).", "r²SCAN single point of a reference in our DFT code (1 atoms): 4 s on 8 vCPUs (AMD EPYC).", "G₀W₀ of the host in our DFT code (10 atoms): 5 s on 16 vCPUs (AMD EPYC).", "G₀W₀ of a doped supercell in our DFT code (81 atoms): 178 s on 16 vCPUs (Intel Xeon)."]}